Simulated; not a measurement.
{"formula": "HgAs2O6", "space_group": "P-31m", "property": "infrared spectrum", "method": {"name": "r²SCAN, from the harmonic vibrations at Γ and the Born charges", "program": "dft", "known_error": "In our tests of r²SCAN on 200 measured infrared and Raman lines of 41 crystals, half of the frequencies were within 1.6% and nine in ten within 7%, soft ones worst, but no intensity was compared with a measurement."}, "notes": ["By symmetry, the optical modes are 2A1g + 4Eg, seen in Raman spectra alone; 3A2u + 4Eu, seen in infrared spectra alone; and A1u + 2A2g, seen in neither.", "Only a few kinds of bond are examined in naming a mode's motion, so it may also stretch others.", "The lines are at their harmonic, transverse frequencies. Stability away from Γ wasn't calculated. Intensities are areas, averaged over directions and for a mole of the formula as it's written. A relative one has the largest as 100, and is null where symmetry forbids the line. Brackets give the direction of the field that is absorbed. Only the main shares of the kinetic energy are given.", "The values leave out spin–orbit coupling.", "The remaining notes are on the crystal's structure and ground state.", "The gap in r²SCAN is typically 20 to 30% too narrow, by our tests."], "structure": {"cell": {"a": 4.87, "c": 5.039}, "sites": [["Hg", "1a", 0, 0, 0], ["As", "2d", "1/3", "2/3", 0.5], ["O", "6k", 0.379, 0, 0.2968]], "relaxed_in": "r²SCAN", "starting_structure": "a measured one from the Crystallography Open Database"}, "values": {"infrared_active_lines": 7, "strongest_line_cm-1": 522, "its_intensity_km_per_mol": 3314, "total_intensity_km_per_mol": 6385, "highest_polar_longitudinal_frequency_cm-1": 751, "lines": [{"frequency_cm-1": 97, "symmetry": "Eu (⊥ c)", "relative_intensity": 4, "raman_active": false, "kinetic_energy": "Hg 55%, As 27%, O 18%"}, {"frequency_cm-1": 113, "symmetry": "A2u (∥ c)", "relative_intensity": 4, "raman_active": false, "kinetic_energy": "Hg 51%, O 29%, As 19%"}, {"frequency_cm-1": 198, "symmetry": "A2g", "relative_intensity": null, "raman_active": false, "kinetic_energy": "As 96%"}, {"frequency_cm-1": 264, "symmetry": "Eg", "relative_intensity": null, "raman_active": true, "kinetic_energy": "O 97%"}, {"frequency_cm-1": 332, "symmetry": "A2u (∥ c)", "relative_intensity": 0, "raman_active": false, "kinetic_energy": "O 88%"}, {"frequency_cm-1": 352, "symmetry": "Eu (⊥ c)", "relative_intensity": 42, "raman_active": false, "kinetic_energy": "O 80%, As 20%"}, {"frequency_cm-1": 376, "symmetry": "A1g", "relative_intensity": null, "raman_active": true, "kinetic_energy": "O 100%"}, {"frequency_cm-1": 401, "symmetry": "Eg", "relative_intensity": null, "raman_active": true, "kinetic_energy": "As 94%"}, {"frequency_cm-1": 515, "symmetry": "Eg", "relative_intensity": null, "raman_active": true, "kinetic_energy": "O 98%", "motion": "stretches As–O"}, {"frequency_cm-1": 522, "symmetry": "Eu (⊥ c)", "relative_intensity": 100, "raman_active": false, "kinetic_energy": "O 81%, As 19%", "motion": "stretches As–O"}, {"frequency_cm-1": 597, "symmetry": "Eu (⊥ c)", "relative_intensity": 2, "raman_active": false, "kinetic_energy": "O 100%", "motion": "stretches As–O"}, {"frequency_cm-1": 635, "symmetry": "A2u (∥ c)", "relative_intensity": 41, "raman_active": false, "kinetic_energy": "O 61%, As 39%", "motion": "stretches As–O"}, {"frequency_cm-1": 639, "symmetry": "A2g", "relative_intensity": null, "raman_active": false, "kinetic_energy": "O 96%", "motion": "stretches As–O"}, {"frequency_cm-1": 701, "symmetry": "A1u", "relative_intensity": null, "raman_active": false, "kinetic_energy": "O 100%", "motion": "stretches As–O"}, {"frequency_cm-1": 734, "symmetry": "A1g", "relative_intensity": null, "raman_active": true, "kinetic_energy": "O 100%", "motion": "stretches As–O"}, {"frequency_cm-1": 736, "symmetry": "Eg", "relative_intensity": null, "raman_active": true, "kinetic_energy": "O 98%", "motion": "stretches As–O"}]}, "ground_state": {"method": "r²SCAN", "program": "dft", "energy_above_hull_meV_per_atom": 0, "magnetic_order": "none"}, "notes_on_the_results": {"notes": ["The Born charges, as means over directions and each element's atoms, are 3.01 for Hg, 4.43 for As and −1.98 for O. A line's dipole needn't follow from the mean Born charges, since their principal values run from 3.32 to 4.99 for As and from −2.46 to −1.16 for O."]}, "run_times": {"this_property": ["r²SCAN DFPT Γ-point phonons, permittivity and Born charges with their ground state (9 atoms, 150 k-points, further k-points of its own for the field's response): 18 s on 16 vCPUs (AMD EPYC)."]}}